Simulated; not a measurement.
{"formula": "Hf3Ni2Pd2As4", "space_group": "Pm", "property": "relaxed structure and formation energy", "method": {"name": "r²SCAN", "program": "dft", "known_error": "On compounds other than oxides and halides in our tests, it missed measured formation enthalpies by 0.06 eV per atom and volumes by 1.6% on average. Its competing phases and elements may have used any of our builds. Put on one zero, their energies agreed within 0.13 meV per atom in nine of ten, but about one magnetic run in fifty ended in another state."}, "notes": ["A learned potential took the relaxation's first steps, and DFT finished it. No distortion of lower symmetry was looked for, except any that an order of spins or orbitals brings, so the crystal may be unstable against one.", "The values with spin–orbit coupling rest on a further run, with no atom moved. All the others leave it out.", "The hull is built from a list of measured and predicted phases of these elements, in the same method. Most of those were relaxed by a learned potential and then loosely by DFT, which in a few left the potential's cell as it was.", "In our tests the cohesive energies of 22 transition metals missed by 0.4 eV per atom on average, and a compound carries its elements' errors in proportion.", "The states at the Fermi level are averaged over about 0.1 eV.", "A label such as Hf1 counts that element's sites, in the structure's order.", "Our list of phases has no other structure of this formula, so none was compared."], "structure": {"cell": {"a": 6.55, "b": 3.842, "c": 7.382, "beta": 90.92}, "sites": [["Hf", "1a", 0, 0, 0], ["Hf", "1a", 0.4873, 0, 0.8708], ["Hf", "1b", 0.5595, 0.5, 0.4837], ["Ni", "1a", 0.4062, 0, 0.233], ["Ni", "1b", 0.6441, 0.5, 0.1214], ["Pd", "1a", 0.8822, 0, 0.6113], ["Pd", "1b", 0.1839, 0.5, 0.7413], ["As", "1a", 0.277, 0, 0.5336], ["As", "1a", 0.7791, 0, 0.2869], ["As", "1b", 0.2746, 0.5, 0.0872], ["As", "1b", 0.7726, 0.5, 0.8185]], "relaxed_in": "r²SCAN", "before_relaxation": {"source": "a calculated one from the Open Quantum Materials Database", "space_group": "Pm", "cell": {"a": 6.552, "b": 3.861, "c": 7.446, "beta": 90.7}, "sites": [["Hf", "1a", 0, 0, 0], ["Hf", "1a", 0.4873, 0, 0.8709], ["Hf", "1b", 0.5604, 0.5, 0.4861], ["Ni", "1a", 0.4079, 0, 0.2349], ["Ni", "1b", 0.6476, 0.5, 0.1227], ["Pd", "1a", 0.8815, 0, 0.6126], ["Pd", "1b", 0.1841, 0.5, 0.7424], ["As", "1a", 0.2761, 0, 0.5349], ["As", "1a", 0.783, 0, 0.2892], ["As", "1b", 0.2746, 0.5, 0.0883], ["As", "1b", 0.7734, 0.5, 0.8192]]}}, "values": {"formation_energy_eV_per_atom": -0.827, "energy_above_hull_meV_per_atom": 1, "cohesive_energy_eV_per_atom": 5.2, "band_gap_eV": 0.0, "states_at_fermi_level_per_eV_per_atom": 0.1, "unenhanced_sommerfeld_coefficient_mJ_per_K2_per_mol_of_atoms": 0.23, "density_g_per_cm3": 10.42, "volume_Å3_per_atom": 16.89, "magnetic_order": "none", "formation_energy_with_spin_orbit_eV_per_atom": -0.824, "band_gap_with_spin_orbit_eV": 0.0, "states_at_fermi_level_with_spin_orbit_per_eV_per_atom": 0.1, "dimensions_of_bonding": 3, "is_polar": true, "nearest_neighbours_Å": {"Ni–As": 2.36, "Pd–As": 2.48, "Hf–As": 2.58}, "neighbours": {"Hf1": "5 As (1 at 2.58, 2 at 2.70 and 2 at 2.76 Å), 3 Pd (1 at 2.96 and 2 at 2.98 Å), 3 Ni (1 at 3.15 and 2 at 3.16 Å) and 2 Hf at 3.35 and 3.48 Å", "Hf2": "5 As (2 at 2.71, 1 at 2.83 and 2 at 2.87 Å), 3 Ni (1 at 2.73 and 2 at 2.85 Å), 3 Pd (2 at 2.91 and 1 at 3.24 Å) and 4 Hf (1 at 3.35 and 3 at 3.48 Å) [1 more As at 3.59 Å]", "Hf3": "5 As (2 at 2.70 and 3 at 2.82 Å), 3 Ni (1 at 2.74 and 2 at 2.84 Å), 3 Pd (2 at 3.00 and 1 at 3.13 Å) and 2 Hf at 3.48 Å [1 more As at 3.45 Å]", "Ni1": "4 As (2 at 2.36, 1 at 2.39 and 1 at 2.47 Å), 2 Ni at 2.62 Å and 4 Hf (1 at 2.73, 2 at 2.84 and 1 at 3.15 Å) [NiAs₄ tetrahedron, angles 102 to 115°]", "Ni2": "4 As (1 at 2.40 and 3 at 2.43 Å), 2 Ni at 2.62 Å and 5 Hf (1 at 2.74, 2 at 2.85 and 2 at 3.16 Å) [NiAs₄ tetrahedron, angles 104 to 114°]", "Pd1": "4 As (1 at 2.48, 2 at 2.57 and 1 at 2.66 Å), 2 Pd at 2.91 Å and 4 Hf (1 at 2.96, 2 at 3.00 and 1 at 3.24 Å) [PdAs₄ tetrahedron, angles 92 to 120°]", "Pd2": "4 As (2 at 2.54, 1 at 2.61 and 1 at 2.76 Å), 2 Pd at 2.91 Å and 5 Hf (2 at 2.91, 2 at 2.98 and 1 at 3.13 Å)", "As1": "1 Ni at 2.39 Å, 3 Pd (2 at 2.54 and 1 at 2.66 Å) and 3 Hf (2 at 2.70 and 1 at 2.83 Å)", "As2": "3 Ni (2 at 2.43 and 1 at 2.47 Å), 1 Pd at 2.48 Å and 3 Hf (1 at 2.58 and 2 at 2.82 Å)", "As3": "3 Ni (2 at 2.36 and 1 at 2.43 Å), 1 Pd at 2.61 Å and 4 Hf (2 at 2.70 and 2 at 2.87 Å)", "As4": "1 Ni at 2.40 Å, 3 Pd (2 at 2.57 and 1 at 2.76 Å) and 5 Hf (2 at 2.71, 2 at 2.76 and 1 at 2.82 Å)"}, "lowest_mixture_of_other_formulas": [{"formula": "Hf3Ni3As4", "space_group": "I-43d", "share_of_atoms": 0.598, "formation_energy_eV_per_atom": -0.851, "structure_is_from": "Alexandria"}, {"formula": "Hf3Pd4As4", "space_group": "Pm", "share_of_atoms": 0.289, "formation_energy_eV_per_atom": -0.847, "structure_is_from": "OQMD"}, {"formula": "HfPd5As", "space_group": "P4/mmm", "share_of_atoms": 0.101, "formation_energy_eV_per_atom": -0.684, "structure_is_from": "Alexandria"}, {"formula": "NiPd2As2", "space_group": "Ibam", "share_of_atoms": 0.012, "formation_energy_eV_per_atom": -0.381, "structure_is_by_analogy": true}], "energy_above_that_mixture_meV_per_atom": 1}, "notes_on_the_results": {"notes": ["Through its 5 As, Hf1 shares edges with 4 Hf, 3 Ni and 3 Pd, and corners with 8 Hf (Hf–As–Hf 132 to 142°), 5 Ni and 3 Pd. Through its 5 As, Hf2 shares edges with 6 Hf, 3 Ni and 3 Pd, and corners with 4 Hf (Hf–As–Hf 132 to 142°), 3 Ni and 5 Pd. Through its 5 As, Hf3 shares edges with 4 Hf, 3 Ni and 3 Pd, and corners with 4 Hf (Hf–As–Hf 133 to 136°), 3 Ni and 5 Pd. Through its 4 As, Ni1 shares edges with 4 Hf and 2 Ni, and corners with 6 Hf, 2 Ni (Ni–As–Ni 109°) and 6 Pd. Through its 4 As, Ni2 shares edges with 5 Hf and 2 Ni, and corners with 5 Hf, 2 Ni (Ni–As–Ni 104°) and 6 Pd. Through its 4 As, Pd1 shares edges with 4 Hf and 2 Pd, and corners with 8 Hf, 6 Ni and 2 Pd (Pd–As–Pd 97°). Through its 4 As, Pd2 shares edges with 5 Hf and 2 Pd, and corners with 5 Hf, 6 Ni and 2 Pd (Pd–As–Pd 98°).", "The formation energy is relative to hcp Hf, ferromagnetic fcc Ni, fcc Pd (ferromagnetic in r²SCAN, unlike the real metal; the moments lower that metal by about 10 meV per Pd atom) and black As (not its usual form).", "No lower state came from starting with parallel spins.", "It has no gap, as the valence and conduction bands overlap, by at least 0.27 eV.", "With spin–orbit coupling it has no gap, as the valence and conduction bands overlap by at least 0.23 eV. Without it there is none, as they overlap by at least 0.27 eV. The two overlaps come from different k-points, so a change in them needn't all be the coupling's."]}, "run_times": {"relaxation_and_ground_state": ["The learned potential PET-OMat, first guess at the structure, which DFT may not use (11 atoms): 7 s on 4 vCPUs (Intel Xeon).", "r²SCAN single point, 2 runs (11 atoms): 46 s (168 k-points, light settings) and 56 s (54 k-points, spin-polarised) on 4 vCPUs (Intel Xeon).", "r²SCAN single point, 3 runs (11 atoms): from 11 s (168 k-points, spin-polarised, light settings) to 13 s (480 k-points) on 16 vCPUs (AMD EPYC), summing to 36 s.", "r²SCAN relaxation (11 atoms, 210 k-points, 6 steps): 13 s on 16 vCPUs (AMD EPYC).", "r²SCAN single point with band energies, 3 runs (11 atoms, 240 k-points): from 36 s (bands at 45 k-points) to 3.3 min (bands at 1,108 k-points) on 16 vCPUs (Intel Xeon), summing to 4.7 min.", "r²SCAN single point with density of states (11 atoms, 96 k-points, 768-point k-mesh for the density of states): 31 s on 16 vCPUs (Intel Xeon).", "r²SCAN+SOC single point with density of states (11 atoms, 96 k-points, 768-point k-mesh for the density of states): 1.8 min on 16 vCPUs (Intel Xeon).", "r²SCAN+SOC single point with band energies (11 atoms, 96 k-points, bands at 13 k-points): 18 s on 16 vCPUs (AMD EPYC).", "Together these used 2.3 vCPU-hours."]}}